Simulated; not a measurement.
{"formula": "C18H22CuN4O8S2", "space_group": "P-1", "property": "magnetic ground state among collinear orders", "method": {"name": "r²SCAN+rVV10", "program": "dft", "known_error": "On insulators without a U in our tests, it told rightly whether a magnet has a net moment or is an antiferromagnet in 124 of 135, missed measured ordered moments by 0.4 μB on average, and gave an order to 9 of 22 that really have none. Its competing phases and elements may have used any of our builds. Put on one zero, their energies agreed within 0.13 meV per atom in nine of ten, but about one magnetic run in fifty ended in another state."}, "notes": ["The moments are spins alone, and a site's is that within a sphere whose radius is about 0.4 of its atom's shortest bond.", "A label such as N1 counts that element's sites, in the structure's order.", "Without a U, the gap in r²SCAN+rVV10 of a compound with moments on an open d shell can be several times too narrow."], "caution": "Some of these results are doubtful; see the notes after them.", "structure": {"cell": {"a": 5.924, "b": 8.17, "c": 10.796, "alpha": 78.43, "beta": 79.16, "gamma": 73.63}, "sites": [["N", "2i", 0.0784, 0.0991, 0.1359], ["N", "2i", 0.2399, 0.772, 0.0343], ["H", "2i", -0.0032, 0.0422, 0.2188], ["H", "2i", 0.0374, 0.6541, 0.8018], ["H", "2i", 0.0392, 0.8693, 0.6013], ["H", "2i", 0.088, 0.344, 0.0361], ["H", "2i", 0.1676, 0.7049, 0.1151], ["H", "2i", 0.2563, 0.0681, 0.1403], ["H", "2i", 0.3503, 0.5443, 0.9458], ["H", "2i", 0.3937, 0.7922, 0.0501], ["H", "2i", 0.3862, 0.7385, 0.8458], ["H", "2i", 0.3807, 0.9555, 0.4595], ["H", "2i", 0.5036, 0.5123, 0.2748], ["Cu", "1a", 0, 0, 0], ["C", "2i", 0.0263, 0.713, 0.8854], ["C", "2i", 0.0748, 0.6477, 0.5155], ["C", "2i", 0.1424, 0.3908, 0.4056], ["C", "2i", 0.1423, 0.7921, 0.5298], ["C", "2i", 0.2071, 0.546, 0.4233], ["C", "2i", 0.2697, 0.683, 0.9238], ["C", "2i", 0.3324, 0.8407, 0.4503], ["C", "2i", 0.4006, 0.5929, 0.3446], ["C", "2i", 0.4591, 0.7412, 0.3567], ["O", "2i", 0.13, 0.3542, 0.7777], ["O", "2i", 0.2176, 0.0911, 0.6817], ["O", "2i", 0.266, 0.2963, 0.3304], ["O", "2i", 0.4043, 0.0928, 0.8645], ["S", "2i", 0.3026, 0.1942, 0.7494]], "relaxed_in": "r²SCAN+rVV10", "starting_structure": "a measured one from the Crystallography Open Database"}, "values": {"magnetic_order": "ferromagnetic", "kind_of_order_is_decided_in_this_method": false, "net_moment_μB_per_formula_unit": 1.0, "magnetisation_T": 0.024, "site_moments_μB": {"N1": 0.03, "N2": 0.03, "Cu": 0.61}, "list_of_orders": [{"order": "spins opposed in all of the Cu–Cu pairs at 5.92 Å, none at 8.17 Å and all at 10.80 Å", "energy_meV_per_magnetic_atom": -0.6}, {"order": "spins opposed in all of the Cu–Cu pairs at 5.92 Å, none at 8.17 Å and none at 10.80 Å", "energy_meV_per_magnetic_atom": -0.6}, {"order": "spins opposed in none of the Cu–Cu pairs at 5.92 Å, all at 8.17 Å and all at 10.80 Å", "energy_meV_per_magnetic_atom": -0.6}, {"order": "spins opposed in none of the Cu–Cu pairs at 5.92 Å, all at 8.17 Å and none at 10.80 Å", "energy_meV_per_magnetic_atom": -0.6}, {"order": "parallel spins", "energy_meV_per_magnetic_atom": 0}]}, "ground_state": {"method": "r²SCAN+rVV10", "program": "dft", "energy_above_hull_meV_per_atom": 191}, "notes_on_the_results": {"notes": ["By their coarse meshes of k-points, the list's energies can be several meV off.", "The lowest orders that were compared lie within 1 meV per magnetic atom of each other, so in this method the crystal would order only below about 10 K, if at all, unless other pairs of spins couple more strongly.", "Its volume ends 6% smaller than in the measured structure from which it began. The calculation leaves out thermal and zero-point expansion.", "The magnetic order is undecided, since the lowest states are too close to rank with confidence. One of them has opposed spins and no net moment, and the values are for another.", "No state is clearly lower than this one, of those found from nine collinear starts. The list's distances and energies, per Cu, are from rougher runs with fewer k-points, on the structure relaxed from parallel spins. With the full k-points, and relaxed only where that promised a gain, the best other state lies 0.6 meV per Cu lower. That is so slight that parallel spins are shown by convention. The gap depends on the order: in r²SCAN+rVV10 and on the same k-points, another state, with opposed spins and no net moment, has a gap that is 0.06 eV wider. The list leaves out further states, from 0.0 up."]}}